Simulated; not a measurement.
{"film": "amorphous In–Ga–Zn oxide (In:Ga:Zn = 1:1:2)", "defect": "an oxygen vacancy", "series": "Oxygen vacancies in amorphous In–Ga–Zn oxide (In:Ga:Zn = 1:1:2), from site to site", "method": "Plane-wave PAW DFT in our DFT code, at the one k-point (¼, ¼, ¼) and at the film's own fixed lattice. r²SCAN found the structures, with the middle of a smooth cutoff at 330 eV in the searches and then at 540 eV. HSE06, DD-PBE0 and HISS are single points at those structures, at 510 eV. DD-PBE0 has 1/ε∞ = 0.28 of exact exchange, by the film's calculated ε∞, and HISS is a double range-separated hybrid. An even number of electrons was relaxed without spin, and then tested for a lower magnetic state in r²SCAN, but in the hybrids only at saddles with a narrow gap. \"HSE06, relaxed\" is no single point, but has each structure converged again in HSE06. At each charge DFT relaxed starting structures about the site, and for a full shell that stayed there a learned potential proposed more. The lowest form at the site was taken, which needn't be the lowest in the cell. Where hops were searched, it then settled, step by step, into any lower minimum that it reaches with its electrons kept, either over less than 0.2 eV or, if that minimum is no hop away, by a way no higher than its lowest hop. Values are for the settled form unless they say otherwise. A vacancy lies at that O site of the perfect film which is left over when all O are matched to those by the least movement, so it can move while trapped electrons stay on some of the same metals. An ionised one often settles at another site, and its main level then includes that move. Annealing, which wasn't done, would let an ionised one find lower sites and the glass close up further about it, and so raise its levels. A formation energy has the Fermi level at the conduction edge, counts O from ½O₂ and H from ½H₂ at rest, and has Kumagai and Oba's correction for a charge's images. A level (q/q′) is the Fermi level at which those charges tie. Levels are counted from the same method's conduction edge in the perfect cell, with its atoms at rest, so a negative one is in the gap and a positive one in the band. That edge is at Γ, from a 2×2×2 mesh. Electrons that spread over more than a quarter of the atoms are the band's, and give no value. Atoms' shares and charges, lengths and harmonic wavenumbers are r²SCAN's. A free energy adds the ideal gas and three modes for each atom that comes or goes, and no other change in the film's vibrations or edges. To see whether the glass itself had relaxed, each full shell's form was undone, with any missing O put back in the best of up to 25 holes. A form one hop away wasn't, and may include such a gain. It's the end of one of the lowest few hops, and others may end lower. In, Ga and Zn count as bonded to O within 2.65, 2.35 and 2.5 Å, and to H within 2.45, 2.2 and 2.25. A bond to O is broken or made if it passes that by 0.15 Å on both sides. Coordinates are in Å from the O, the vacant site, the H or the middle of two H.", "film's_making": "The film is modelled by 8 cubic, periodic and stoichiometric cells of 162 atoms, with no surface and no hydrogen of their own. A learned potential cooled each from a melt, at 30 K/ps from 1,900 to 700 K, at no pressure. Most compositions were cooled more slowly, but those like this one then tend to crystallise. r²SCAN relaxed the cells to zero pressure, though a cube keeps a shear stress of about 1 GPa, and aged them: it put a vacancy (neutral, and +2) or a proton at each O, or a hydride beside each metal atom, relaxed, undid that and relaxed again, and kept any form that was over 0.04 eV lower with no O–O or metal–metal bond. A wider search can still find lower ones. A sputtered or ALD film isn't made so, and its structure may differ.", "known_errors": "At 34 sites r²SCAN's search was repeated with twice the effort and another seed. Of their 60 forms, 49 kept their energy within 0.05 eV. Seven came out lower, by up to 0.4 eV (about 30% of r²SCAN's gap), and four higher, by up to 0.75. Forms in five compositions were relaxed again in cells eight times as large, in r²SCAN at the lower cutoff and with no new search. Some bare vacancies then gave their electrons to the band, and fell by 0.4 to 1.5 eV (30% of r²SCAN's gap or more), so the small cell can hold forms that a film wouldn't. They were all three neutral ones whose filled level lay within 0.3 eV of the conduction edge, three of 13 from there to 0.7, and seven of nine at +1 within 0.6, but none of 13 deeper forms. With electrons kept at the defect, 39 levels moved by 0.05 eV (root mean square; 4% of that gap), and 81 formation energies by 0.06, but 20 others, in which more than five atoms move over 0.5 Å, by 0.18 (15%). At the same structures, 16 r²SCAN levels differed in VASP by 0.04 eV, and 40 formation energies by 0.07 (root mean squares; 3 and 5% of the gap). From each method's conduction edge, 29 levels lay on average 0.57 eV higher in r²SCAN than in the RPA with G₀W₀'s edge, and 0.40 higher in HSE06 (19 and 14% of G₀W₀'s gap). DD-PBE0's and HISS's differed from the RPA's by 2 and 5% of it (root mean squares), though their gaps are 17% wider. Where the ionised vacancy barely stays at its site, how far it settles depends on the search. ", "lab_check": "We found no measured thermodynamic level or formation energy of this defect in an amorphous film, so those and their trends with composition are unchecked. In crystalline ZnO, each method makes the vacancy deep, with no stable +1 charge, as is observed. Its filled level's depth there was 32% (1.0 eV) less than its absorption peak's energy in HSE06, which misses our bar of 0.8 eV, and 9 to 11% less in DD-PBE0 and HISS. With no bar set, 53 neutral vacancies' filled levels in amorphous InGaZnO₄ were compared with the mean optical depths of states in two sorts of transistor, which were put down to vacancies only by comparison with DFT. On average HSE06's were 17 and 31% too shallow, DD-PBE0's 36 and 13% too deep, and HISS's within 15%. HSE06's gap of amorphous InGaZnO₄ is 21% under measured ones, and DD-PBE0's and HISS's are 8 to 9% over.", "cell": {"atoms": "In18 Ga18 Zn36 O90", "side_Å": 12.79, "film's_density_g/cm³": 5.67}, "site": "cell 2, site 153 (InGaZn2), an O that was chosen at random, apart from its cell's others", "that_O_in_the_perfect_film": {"its_metals_(and_how_many_O_each_has)": "Ga at 1.89 Å (4 O), Zn at 2.03 Å (4 O), Zn at 2.05 Å (5 O), In at 2.15 Å (5 O)", "Bader_charge_e": -1.31, "electron's_potential_energy_over_the_mean_at_O_eV": -0.27, "atoms_within_3.5_Å_xyz": "O 0.00 0.00 0.00; Ga 1.24 1.18 0.80; Zn 0.69 0.20 -1.90; Zn 0.36 -2.01 0.08; In -2.00 0.60 -0.52; O 2.80 0.56 0.05; O 1.13 0.59 2.57; O -1.08 0.99 -2.49; O 1.11 -1.63 -2.16; O -0.61 -2.35 1.87; O 1.07 2.93 0.33; O -2.71 -1.22 -1.11; O -1.99 2.67 -0.16; O -1.90 0.52 2.75; O 1.52 1.87 -2.53; Zn 3.18 -1.09 0.96; O 2.05 -2.67 0.96"}, "cell's_gap_eV": {"r²SCAN": 1.35, "HSE06": 2.46, "DD-PBE0": 3.45, "HISS": 3.37, "HSE06, relaxed": 2.51}, "calculated_static_permittivity_in_the_correction": 11.5, "charges": [{"charge": "+2", "starting_structures": "30, of which 4 went to another place or bonding", "film's_change": {"furthest_move": "Ga by 1.22 Å", "move_over_0.5_Å": "1 Ga, 7 O and 5 Zn", "bonds_broken": "1 In–O, 1 Ga–O and 5 Zn–O", "bonds_made": "2 In–O, 2 Ga–O and 5 Zn–O"}, "atoms_within_3.5_Å_xyz": "Zn 0.92 0.38 -1.49; In -2.28 0.41 -0.30; O -1.06 0.21 -2.09; O 1.06 -1.54 -1.55; Zn 0.55 -2.46 0.14; O 2.51 0.63 -0.08; O -2.01 0.21 1.96; Zn -1.18 -1.87 -1.98; O -0.63 -2.38 1.77; O 1.32 1.28 2.49; Ga 2.04 2.11 1.02; O 0.92 3.12 0.07; O -2.05 2.52 -0.14; O -2.76 -1.57 -0.79; Zn 3.06 -0.99 0.92", "formation_energy_eV": {"r²SCAN": 3.81, "HSE06": 4.07, "DD-PBE0": 4.96, "HISS": 5.14, "HSE06, relaxed": 4.13}, "of_which_the_images'_correction_in_r²SCAN_eV": 0.42, "a_lower_form_one_hop_away": {"hop": "the vacancy moves", "barrier_in_r²SCAN_eV": 0.65, "formation_energy_eV": {"r²SCAN": 2.65, "HSE06": 2.92, "DD-PBE0": 3.82, "HISS": 4.02, "HSE06, relaxed": 2.98}}}, {"charge": "+1", "starting_structures": "7, of which 2 gave electrons to the conduction band", "trapped_electrons": {"of_the_highest_filled_level": "Ga with 3 O has 22% (and gains 0.45 e), Zn with 3 O has 11% (and gains 0.16 e), In with 5 O has 6% (and gains 0.13 e)", "closest_of_those_metals": "Ga–Zn at 2.77 Å, against 2.93 in the perfect film"}, "film's_change": {"furthest_move": "O by 1.10 Å", "move_over_0.5_Å": "4 O and 1 Zn", "bonds_broken": "1 Ga–O and 3 Zn–O", "bonds_made": "2 In–O and 3 Zn–O"}, "trapped_electrons'_Kohn–Sham_level_eV": {"r²SCAN": -0.6, "HSE06": -1.21, "DD-PBE0": -2.1, "HISS": -1.8, "HSE06, relaxed": -1.17}, "formation_energy_eV": {"r²SCAN": 4.42, "HSE06": 4.61, "DD-PBE0": 5.12, "HISS": 5.51, "HSE06, relaxed": 4.62}, "of_which_the_images'_correction_in_r²SCAN_eV": 0.1}, {"charge": "0", "starting_structures": "35, of which 2 gave electrons to the conduction band", "trapped_electrons": {"of_the_highest_filled_level": "Ga with 3 O has 15% (and gains 0.57 e), Zn with 3 O has 10% (and gains 0.29 e), In with 5 O has 10% (and gains 0.36 e)", "closest_of_those_metals": "Ga–Zn at 2.55 Å, against 2.93 in the perfect film"}, "film's_change": {"furthest_move": "O by 0.55 Å", "move_over_0.5_Å": "1 O and 1 In", "bonds_broken": "1 Zn–O", "bonds_made": "1 In–O"}, "atoms_within_3.5_Å_xyz": "Ga 1.09 1.16 0.69; Zn 0.53 0.27 -1.63; In -1.78 0.44 -0.04; Zn 0.47 -2.30 -0.09; O 1.02 -1.57 -1.98; O 2.72 0.53 0.03; O 1.10 0.59 2.50; O -0.56 -2.29 1.69; O -1.11 1.08 -2.46; O -1.93 0.33 2.23; O -2.60 -1.25 -0.99; O 1.13 2.97 0.37; O -1.97 2.60 -0.04; In -0.50 -0.89 3.24; O 1.50 1.80 -2.51; Zn 3.14 -1.09 0.96", "trapped_electrons'_Kohn–Sham_level_eV": {"r²SCAN": -0.65, "HSE06": -1.32, "DD-PBE0": -2.2, "HISS": -1.87, "HSE06, relaxed": -1.36}, "formation_energy_eV": {"r²SCAN": 4.18, "HSE06": 4.02, "DD-PBE0": 4.11, "HISS": 4.55, "HSE06, relaxed": 4.01}}], "level_(+2/0)_from_the_conduction_edge_eV": {"r²SCAN": 0.19, "HSE06": -0.02, "DD-PBE0": -0.42, "HISS": -0.29, "HSE06, relaxed": -0.06}, "that_level_with_the_lower_forms_one_hop_away_eV": {"r²SCAN": 0.76, "HSE06": 0.55, "DD-PBE0": 0.14, "HISS": 0.27, "HSE06, relaxed": 0.51}, "stable_charge_at_the_conduction_edge,_before_any_hop": {"r²SCAN": "+2", "HSE06": "0", "DD-PBE0": "0", "HISS": "0", "HSE06, relaxed": "0"}, "those_methods_agree_on_it": false, "levels_with_every_charge_at_the_chosen_site_eV": {"(+2/+1)": {"r²SCAN": 0.62, "HSE06": 0.54, "DD-PBE0": 0.16, "HISS": 0.37, "HSE06, relaxed": 0.49}, "(+1/0)": {"r²SCAN": -0.25, "HSE06": -0.58, "DD-PBE0": -1.01, "HISS": -0.95, "HSE06, relaxed": -0.61}}, "correlation_energy_U_there,_the_second_electron's_level_less_the_first's_eV": {"r²SCAN": -0.87, "HSE06": -1.12, "DD-PBE0": -1.17, "HISS": -1.32, "HSE06, relaxed": -1.1}, "notes": ["At charge +2, the film doesn't go back once the defect is undone, but in r²SCAN stays 0.16 eV over where it began.", "At charge +1, in r²SCAN, the highest filled level lies over the conduction edge or within 0.6 eV of it, so in a larger cell the band may take its electrons.", "In HSE06, DD-PBE0, HISS and relaxed HSE06, the other charge is the stable one after that hop."], "note_on_the_runs": "A run of rough relaxations has up to four, with the time of all and the steps of the longest.", "run_times": ["rough r²SCAN relaxations of a search, in our DFT code, 36 runs (161 to 162 atoms): 45 to 705 s each on 8 vCPUs (AMD EPYC, Intel Xeon).", "relaxations with a learned potential, and not DFT, 2 runs (161 atoms): 4 to 6 s each on one shared H100.", "r²SCAN relaxation and single point, in our DFT code, 6 runs (161 to 162 atoms): 169 to 594 s each on 8 vCPUs (AMD EPYC, Intel Xeon).", "single points in HSE06, DD-PBE0, HISS, with the search for lower states, in our DFT code, 3 runs (161 to 162 atoms): 37 to 52 s each on one H200.", "HSE06 relaxation and single point, in our DFT code, 3 runs (161 to 162 atoms): 19 to 31 s each on one H200.", "rough r²SCAN relaxations of a search, in our DFT code, 4 runs (161 atoms): 167 to 219 s each on 4 vCPUs (AMD EPYC, Intel Xeon).", "single points in HSE06, DD-PBE0, HISS, with the search for lower states, in our DFT code (161 atoms): 166 s on one H100.", "HSE06 relaxation and single point, in our DFT code (161 atoms): 61 s on one H100.", "the molecule O₂ in each method, in our DFT code (2 atoms): 54 s on one H200.", "r²SCAN force constants by finite differences, in our DFT code (162 atoms): 176 s on 8 vCPUs (AMD EPYC).", "single points in r²SCAN, HSE06, DD-PBE0, HISS, with the search for lower states, in our DFT code (162 atoms): 120 s on one H200.", "single points in HSE06, with the search for lower states, in our DFT code (162 atoms): 39 s on one H200."]}